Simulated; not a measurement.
{"formula": "K2BaOsO5", "space_group": "Immm", "property": "magnetic ordering temperature, exchange couplings and magnons", "method": {"name": "r²SCAN linear response, with a classical Monte Carlo", "program": "The DFT code and UppASD 6.0.2", "known_error": "On insulators it came within a fifth of the measured ordering temperature for 10 of 16 in our first test, but within a quarter for only 3 of 11 in a second, where it gave 0.5 to 5 times the measured one."}, "notes": ["The spins are turned slightly, with all the electrons free to relax, and the energy is mapped on E = −Σ J e·e over pairs of unit vectors, so a positive J favours parallel spins.", "The response is on a k-mesh of 108 points, with 192 empty bands and a smearing of 0.05 eV.", "The Curie–Weiss temperature is much rougher than an ordering temperature, and can have the wrong sign where couplings compete.", "A coupling's neighbours are the number of such pairs that an atom of its first site has, on average.", "With the same couplings, quantum spins S would have mean-field and Curie–Weiss temperatures (S + 1)/S times as large as these classical ones.", "The values leave out spin–orbit coupling.", "The remaining notes are on the crystal's structure and ground state.", "The magnetic orders were compared without spin–orbit coupling, which is strong on Os, and can change which is lowest.", "r²SCAN can choose the wrong magnetic order, or give one to a crystal that really has none."], "caution": "Some of these results are doubtful; see the notes after them.", "values": {"neel_temperature_K": null, "mean_field_temperature_K": 459, "curie_weiss_temperature_K": -435, "model_keeps_the_order": true, "magnon_bandwidth_meV": 156, "fastest_magnon_speed_km_per_s": 92, "mean_spins_with_what_they_induce_μB": {"Os": 1.56}, "chief_couplings": [{"pair": "Os–Os", "distance_Å": 3.88, "neighbours": 2, "spins": "opposed", "J_meV": -57.0}, {"pair": "Os–Os", "distance_Å": 5.9, "neighbours": 2, "spins": "opposed", "J_meV": -0.5}, {"pair": "Os–Os", "distance_Å": 7.19, "neighbours": 8, "spins": "half opposed", "J_meV": 0.03}, {"pair": "Os–Os", "distance_Å": 7.77, "neighbours": 2, "spins": "parallel", "J_meV": 1.5}]}, "structure": {"cell": {"a": 3.883, "b": 5.896, "c": 12.534}, "sites": [["K", "4i", 0, 0, 0.2812], ["Ba", "2b", 0, 0.5, 0.5], ["Os", "2d", 0.5, 0, 0.5], ["O", "2c", 0.5, 0.5, 0], ["O", "8l", 0, 0.2688, 0.1069]], "relaxed_in": "r²SCAN", "starting_structure": "a calculated one from the Alexandria database"}, "ground_state": {"method": "r²SCAN", "program": "dft", "energy_above_hull_meV_per_atom": 0, "magnetic_order": "antiferromagnetic"}, "notes_on_the_results": {"notes": ["In this calculation it is an insulator, with a gap of 0.20 eV. That is judged on a k-mesh, between whose points so narrow a gap may close.", "All of one atom's couplings add up to: Os +119 meV. In such a sum each counts as positive where it favours this order. The model fades them out between 7 and 14 Å, and each sum is of the faded ones, though the chief couplings are given whole. In the model, parallel spins lie 116 meV per spin above this order, with the structure held.", "In the model this order is stable against every small turn, so no spiral, canting or other order lies lower.", "In a classical Monte Carlo (UppASD) it orders at 59 K, against 459 K in mean field. Its couplings of over a twentieth of the strongest join the spins only into chains. The Monte Carlo's figure then rests on what little holds the order together, and on the shape of the sample that was simulated, so it isn't given as a value. Whether and where the real crystal orders would also depend on quantum fluctuations and on the anisotropy, which is left out.", "The magnons are from linear spin-wave theory without anisotropy. The long waves' speed in the slowest direction couldn't be settled.", "The remaining notes are on the crystal's structure and ground state.", "Without a U, the gap in r²SCAN of a compound with moments on an open d shell can be several times too narrow."]}, "run_times": {"this_property": ["r²SCAN single point (18 atoms, 4×4×4 k-mesh, spin-polarised, light settings): 12 s on 16 vCPUs (Intel Xeon).", "r²SCAN single point with exchange couplings (18 atoms, 108 k-points, spin-polarised): 7.2 min on 16 vCPUs (Intel Xeon).", "UppASD, classical Heisenberg Monte Carlo temperature scan with the model's ground state and spin waves (2 spins and 76 couplings per cell, supercells of some thousands of spins): 22 s on 16 vCPUs (AMD EPYC).", "Together these used 2.1 vCPU-hours."]}}